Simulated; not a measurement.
{"formula": "Sr5Cu2O8", "space_group": "I4/mmm", "property": "effective masses", "method": {"name": "r²SCAN without spin–orbit coupling or phonons, as the bare bands' conductivity masses, averaged over each edge's carriers at 300 K", "program": "The DFT code and BoltzTraP2 26.3.1", "known_error": "We have no test on the edges of a gap that may lie between d levels, whose masses depend strongly on the functional."}, "notes": ["A carrier's mass is the harmonic mean over directions.", "The distance to the next band is the least at one k-point, among the states within 0.1 eV of the edge.", "Coordinates of k are in the reciprocal axes of the conventional cell.", "The remaining notes are on the crystal's structure and ground state.", "In our tests on oxides and fluorides of Cu or Ag that is beyond divalent, the gap in r²SCAN was typically 45 to 65% narrower than HSE06's, which may itself be too wide."], "caution": "Some of these results are doubtful; see the notes after them.", "structure": {"cell": {"a": 8.067, "c": 6.519}, "sites": [["Sr", "2a", 0, 0, 0], ["Sr", "8h", 0.2761, 0.2761, 0], ["Cu", "4d", 0, 0.5, 0.25], ["O", "16n", 0, 0.2689, 0.2344]], "relaxed_in": "r²SCAN", "starting_structure": "a calculated one, made by putting other elements into a structure from the Materials Project or the Crystallography Open Database and relaxing it with the learned potential PET-OMat"}, "values": {"electron_mass_mₑ": 0.78, "electron_masses_by_direction_mₑ": {"in the ab plane": 0.56, "along c": 3.8}, "electron_density_of_states_mass_mₑ": 1.0, "effective_density_of_conduction_states_at_300_K_per_cm3": 2.5e+19, "conduction_bottom_at": "zone-boundary point k = (1, 0, 0)", "distance_to_the_next_conduction_band_eV": 1.03, "hole_mass_mₑ": 1.4, "hole_masses_by_direction_mₑ": {"in the ab plane": 0.98, "along c": 8.3}, "hole_density_of_states_mass_mₑ": 2.0, "effective_density_of_valence_states_at_300_K_per_cm3": 7e+19, "valence_top_at": "zone-boundary point k = (1, 0, 0)", "distance_to_the_next_valence_band_eV": 0.12}, "ground_state": {"method": "r²SCAN", "program": "dft", "energy_above_hull_meV_per_atom": 36, "magnetic_order": "none"}, "notes_on_the_results": {"notes": ["The gap of these bands, 0.82 eV, is well under HSE06's with spin–orbit coupling, 2.04, but HSE06 can overstate the gaps of such compounds, so either may be the nearer."]}, "run_times": {"this_property": ["r²SCAN single point with band energies (15 atoms, 96 k-points, bands at 36 k-points): 12 s on 4 vCPUs (AMD EPYC).", "r²SCAN single point with band energies, 4 runs (15 atoms, 96 k-points): from 8 s (bands at 112 k-points) to 20 s (bands at 320 k-points) on 16 vCPUs (AMD EPYC), summing to 51 s.", "BoltzTraP2, band interpolation and Boltzmann transport (15 atoms, 6 bands, 250 irreducible k-points): 5 s on 4 vCPUs (Intel Xeon).", "Together these used 15 vCPU-minutes."]}}